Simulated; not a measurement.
{"material": "amorphous SiO₂/largely crystalline HfO₂ with an oxide layer of 75% U and 25% Te", "family": "dipole layers between amorphous silica and largely crystalline hafnia", "design": {"dopant": "Te", "codopant": "U", "share": 75}, "added_cations_1e14_per_cm2": {"Te": 1.81, "U": 5.44}, "method": "Learned potentials made this structure. NEP89 quenched the two films, and PET-MAD relaxed them, and then, with every mass set to 25 u, melted the middle of the stack at 5000 K, held it at 3200 K for 4.5 ps, cooled it to 1400 K in 9 ps and then to 100 K, and relaxed it. r²SCAN at 500 eV (PAW, Γ point, dipole correction) then relaxed it for up to 12 steps, towards 0.12 eV/Å. Atoms tagged 0 stayed where the potentials put them, and those tagged 2 moved as one body. The undoped stacks' and crystalline oxides' values were calculated beforehand in the DFT code, with the same PAW files. A threshold shift is the vacuum step of a blank, which is the same stack with a layer of HfO₂, less this stack's.", "check_against_measurements": "This method missed its check: for six elements, differences between mean shifts were 0.32 V off, where 0.25 was allowed and predicting no change gives 0.44. That supports a large change's direction, and not its size. The other quantities are unchecked. No measured shift was compared for Te. No measured shift was compared for U.", "limits": "There is no silicon channel, gate metal or fixed charge, and the layer was put at the interface by hand. The potentials have no explicit long-range electrostatics. PET-MAD's energies favour large dipoles more than r²SCAN's do, so it probably exaggerates differences between layers. The slab's free faces can set its gap. The melt's height is fixed by an assumed volume for each oxide, which the added thickness mostly repeats.", "note": "This is one small glass. Its step scatters from glass to glass by 0.6 to 1.2 V, depending on the layer, so only the mean of many is a prediction. A state's shares are as the DFT code divides it among the atoms, and another division would give other shares.", "zero_of_the_shifts": "The blank only adds HfO₂ to HfO₂, which should shift nothing, yet its vacuum step lies 0.26 ± 0.05 V from that of the stack with no layer, for an unknown cause. So the zero of these shifts is unsure by about that much, and those from the blank were mostly more negative than the measured ones.", "threshold_shift_of_all_cells_V": {"mean": -0.305, "standard_error": 0.071, "cells": 121, "mean_from_the_stack_with_no_layer": -0.029}, "r2SCAN": {"vacuum_step_hafnia_less_silica_eV": -1.35, "slab_gap_eV": 1.882, "highest_filled_state_shares": {"Si": 0.0, "O": 0.82, "Hf": 0.02, "Te": 0.02, "U": 0.13}, "lowest_empty_state_shares": {"Si": 0.0, "O": 0.12, "Hf": 0.0, "Te": 0.0, "U": 0.88}, "threshold_shift_V": -0.733, "largest_force_left_eV_per_angstrom": 0.118, "dopants": {"Te": {"effective_coordination_number": 3.81, "oxygen_bond_angstrom": 1.953, "share_of_its_oxygens_on_Si": 0.25, "share_of_its_oxygens_on_Hf": 0.62}, "U": {"effective_coordination_number": 4.76, "oxygen_bond_angstrom": 2.029, "share_of_its_oxygens_on_Si": 0.21, "share_of_its_oxygens_on_Hf": 0.46}}, "Si_O_Si_bridges": 43, "oxygens_on_one_Si": 10, "O_O_bonds": 0}, "structure_from_the_learned_potentials": {"cell_angstrom": [10.5, 10.5, 30.0], "elements": "Si Si Si O O Si O Si O O O O O Si O Si O Si O O O Si O O Si O O O O O Si Si Si O Si Si O Si O O O O Si O Si O O O O O Si Si O O O Si Si O O O Si O O Si O O O O O O O O Hf O O O Hf O O O O O O O O O O O Hf Hf O O O O Hf O Hf Hf Hf Hf Hf O O O O Hf O Hf O Hf Hf O O O O Hf O O Hf O Hf Hf Hf O O Hf Hf O Hf Hf O O O O Hf O O O O O O O O O O O Te O O U O O O O O U O O O O O U O O U O O Te O U O U O O", "tags": "100000100111101010100010000011111100110000011010001111111110111101101000122212212212222111111221112121211212122211211122211221112212212111221221111111111111111111111111111111", "positions_angstrom": [[4.418, 6.446, 11.699], [4.351, 6.326, 8.609], [2.448, 8.462, 7.76], [2.838, 4.144, 5.92], [7.627, 9.33, 5.062], [5.653, 1.527, 7.509], [5.174, 0.773, 8.826], [7.677, 0.293, 5.757], [6.146, 0.677, 6.19], [7.001, 3.649, 12.953], [8.912, 5.068, 11.867], [3.896, 6.296, 10.16], [5.721, 7.44, 11.664], [7.079, 5.138, 5.862], [7.159, 9.256, 10.236], [1.261, 4.443, 6.17], [1.703, 3.476, 10.315], [0.442, 7.311, 6.111], [4.509, 9.388, 10.495], [1.574, 8.473, 6.377], [0.241, 3.421, 5.369], [9.214, 2.897, 5.685], [9.651, 4.139, 9.574], [8.537, 1.519, 5.026], [8.112, 7.9, 5.692], [5.745, 7.101, 8.451], [7.882, 7.853, 7.313], [10.353, 6.924, 7.562], [0.651, 1.895, 8.964], [0.874, 1.197, 11.626], [0.034, 7.672, 9.04], [8.636, 9.938, 10.188], [9.244, 5.497, 10.363], [10.47, 6.545, 10.204], [7.291, 6.694, 8.302], [4.309, 4.074, 6.598], [6.169, 9.997, 12.493], [5.911, 9.01, 11.255], [3.362, 9.729, 8.108], [4.557, 2.524, 6.911], [8.149, 4.062, 5.301], [8.451, 0.153, 7.174], [8.473, 1.536, 8.043], [9.517, 8.871, 9.358], [3.95, 10.442, 9.429], [7.405, 5.312, 7.454], [1.487, 8.355, 9.053], [3.285, 7.091, 7.674], [7.002, 2.208, 8.113], [9.685, 7.836, 5.258], [0.651, 7.67, 15.807], [8.628, 3.739, 12.779], [7.984, 6.312, 9.705], [6.815, 9.304, 15.093], [9.083, 2.392, 12.0], [9.909, 1.025, 12.328], [1.588, 1.811, 10.336], [8.706, 0.926, 9.523], [3.334, 1.782, 17.665], [4.376, 4.826, 8.033], [3.485, 7.604, 14.273], [4.758, 4.928, 12.236], [3.326, 7.029, 12.737], [0.578, 3.551, 9.077], [0.984, 4.418, 7.79], [2.935, 0.988, 10.098], [9.285, 3.847, 14.215], [9.368, 2.627, 7.283], [9.2, 10.213, 11.676], [7.318, 6.586, 5.128], [1.026, 5.926, 5.532], [5.529, 4.662, 5.673], [1.262, 9.756, 20.814], [3.832, 6.388, 23.152], [6.32, 1.142, 24.911], [3.832, 9.887, 23.153], [6.714, 2.861, 20.872], [6.362, 6.388, 22.954], [1.115, 6.384, 22.975], [5.244, 4.505, 21.354], [6.319, 4.639, 24.908], [3.52, 1.134, 24.972], [5.357, 1.136, 21.223], [8.759, 8.136, 24.974], [1.074, 4.634, 24.931], [6.319, 8.144, 24.904], [9.089, 2.881, 23.159], [0.577, 8.164, 17.356], [6.81, 9.878, 20.885], [0.061, 4.285, 15.66], [5.033, 8.397, 21.238], [10.452, 4.64, 21.394], [7.973, 1.146, 21.082], [6.361, 9.895, 22.95], [2.371, 6.385, 24.554], [6.988, 4.731, 18.04], [0.954, 6.343, 20.831], [8.85, 4.751, 19.016], [10.207, 1.133, 23.454], [9.296, 1.119, 19.487], [7.612, 9.886, 24.539], [4.186, 4.955, 17.601], [1.116, 9.886, 22.973], [5.398, 2.973, 19.346], [2.386, 7.849, 20.638], [2.371, 2.883, 24.554], [3.021, 2.528, 20.17], [10.204, 4.632, 23.457], [8.443, 8.539, 17.132], [7.612, 6.386, 24.541], [2.371, 9.885, 24.555], [9.088, 9.884, 23.157], [10.442, 8.178, 21.187], [3.067, 10.194, 20.002], [6.364, 2.884, 22.951], [1.21, 3.056, 20.803], [2.313, 4.927, 20.428], [1.87, 3.86, 14.672], [7.612, 2.882, 24.54], [3.519, 8.135, 24.97], [4.95, 4.637, 23.435], [4.096, 4.482, 19.647], [6.729, 6.44, 20.816], [1.116, 2.879, 22.972], [3.835, 2.886, 23.155], [9.545, 8.169, 18.762], [4.386, 1.18, 19.282], [8.053, 6.712, 19.25], [4.949, 8.139, 23.433], [4.952, 1.137, 23.434], [10.426, 2.903, 19.336], [1.075, 8.136, 24.931], [8.758, 4.632, 24.972], [7.777, 4.653, 20.816], [10.205, 8.135, 23.456], [7.973, 2.708, 19.137], [7.572, 8.128, 21.367], [0.285, 1.109, 21.221], [1.076, 1.137, 24.931], [8.762, 1.132, 24.973], [4.944, 6.395, 19.742], [9.089, 6.385, 23.162], [3.518, 4.637, 24.969], [0.178, 10.015, 19.157], [10.43, 6.203, 19.13], [10.29, 8.854, 15.041], [4.026, 8.295, 19.595], [6.126, 1.305, 17.72], [2.108, 7.651, 15.096], [6.689, 9.468, 17.088], [1.639, 4.059, 17.174], [6.716, 1.371, 14.973], [5.534, 9.841, 19.218], [3.862, 1.767, 14.996], [5.716, 7.726, 17.55], [0.067, 0.22, 15.85], [0.433, 2.131, 16.122], [4.016, 9.171, 14.033], [8.738, 0.995, 17.266], [4.798, 1.971, 12.581], [0.003, 6.219, 15.633], [2.776, 2.884, 16.132], [1.891, 0.03, 15.793], [4.509, 6.66, 15.081], [7.336, 2.644, 16.957], [5.969, 3.656, 15.959], [10.034, 0.831, 13.902], [5.632, 3.309, 11.679], [4.954, 10.098, 16.461], [5.753, 5.788, 16.61], [9.101, 3.953, 17.061], [5.342, 0.195, 14.313], [8.175, 9.779, 19.332], [7.235, 6.268, 15.708]]}, "structure_after_r2SCAN": {"cell_angstrom": [10.5, 10.5, 30.0], "elements": "Si Si Si O O Si O Si O O O O O Si O Si O Si O O O Si O O Si O O O O O Si Si Si O Si Si O Si O O O O Si O Si O O O O O Si Si O O O Si Si O O O Si O O Si O O O O O O O O Hf O O O Hf O O O O O O O O O O O Hf Hf O O O O Hf O Hf Hf Hf Hf Hf O O O O Hf O Hf O Hf Hf O O O O Hf O O Hf O Hf Hf Hf O O Hf Hf O Hf Hf O O O O Hf O O O O O O O O O O O Te O O U O O O O O U O O O O O U O O U O O Te O U O U O O", "tags": "100000100111101010100010000011111100110000011010001111111110111101101000122212212212222111111221112121211212122211211122211221112212212111221221111111111111111111111111111111", "positions_angstrom": [[4.392, 6.54, 11.702], [4.351, 6.326, 8.609], [2.448, 8.462, 7.76], [2.838, 4.144, 5.92], [7.627, 9.33, 5.062], [5.653, 1.527, 7.509], [5.149, 0.802, 8.832], [7.677, 0.293, 5.757], [6.146, 0.677, 6.19], [6.989, 3.808, 12.958], [8.966, 5.116, 11.883], [3.904, 6.318, 10.164], [5.719, 7.498, 11.678], [7.079, 5.138, 5.862], [7.164, 9.284, 10.248], [1.261, 4.443, 6.17], [1.705, 3.502, 10.319], [0.442, 7.311, 6.111], [4.5, 9.399, 10.477], [1.574, 8.473, 6.377], [0.241, 3.421, 5.369], [9.214, 2.897, 5.685], [9.649, 4.151, 9.578], [8.537, 1.519, 5.026], [8.112, 7.9, 5.692], [5.745, 7.101, 8.451], [7.882, 7.853, 7.313], [10.353, 6.924, 7.562], [0.644, 1.909, 8.982], [0.843, 1.272, 11.66], [0.034, 7.684, 9.037], [8.642, 9.958, 10.205], [9.259, 5.516, 10.361], [10.484, 6.555, 10.196], [7.291, 6.694, 8.302], [4.309, 4.074, 6.598], [6.109, 10.088, 12.463], [5.9, 9.063, 11.247], [3.362, 9.729, 8.108], [4.557, 2.524, 6.911], [8.149, 4.062, 5.301], [8.451, 0.153, 7.174], [8.473, 1.536, 8.043], [9.521, 8.883, 9.384], [3.93, 10.46, 9.426], [7.405, 5.312, 7.454], [1.486, 8.364, 9.049], [3.285, 7.091, 7.674], [7.002, 2.208, 8.113], [9.685, 7.836, 5.258], [0.658, 7.838, 15.742], [8.621, 3.816, 12.804], [7.982, 6.311, 9.709], [6.82, 9.565, 15.021], [9.019, 2.454, 12.018], [9.868, 1.1, 12.335], [1.577, 1.84, 10.355], [8.716, 0.937, 9.522], [3.422, 2.078, 17.553], [4.376, 4.826, 8.033], [3.471, 7.794, 14.205], [4.722, 5.038, 12.289], [3.284, 7.181, 12.685], [0.576, 3.565, 9.083], [0.984, 4.418, 7.79], [2.898, 0.975, 10.117], [9.26, 3.905, 14.254], [9.368, 2.627, 7.283], [9.19, 10.268, 11.697], [7.318, 6.586, 5.128], [1.026, 5.926, 5.532], [5.529, 4.662, 5.673], [1.312, 10.07, 20.743], [3.906, 6.713, 23.087], [6.393, 1.467, 24.846], [3.906, 10.213, 23.089], [6.758, 3.167, 20.806], [6.436, 6.714, 22.89], [1.188, 6.709, 22.91], [5.31, 4.839, 21.285], [6.392, 4.964, 24.844], [3.594, 1.459, 24.907], [5.411, 1.454, 21.144], [8.833, 8.461, 24.91], [1.148, 4.96, 24.867], [6.393, 8.47, 24.84], [9.162, 3.206, 23.095], [0.556, 8.359, 17.283], [6.856, 10.185, 20.818], [0.13, 4.471, 15.594], [5.091, 8.706, 21.17], [10.51, 4.963, 21.331], [8.03, 1.452, 21.028], [6.435, 10.22, 22.886], [2.445, 6.71, 24.49], [7.092, 4.963, 17.904], [1.018, 6.662, 20.777], [8.943, 5.031, 18.968], [10.28, 1.458, 23.39], [9.352, 1.421, 19.445], [7.686, 10.211, 24.474], [4.207, 5.312, 17.56], [1.19, 10.211, 22.909], [5.45, 3.3, 19.271], [2.446, 8.174, 20.579], [2.444, 3.209, 24.49], [3.073, 2.855, 20.075], [10.277, 4.958, 23.392], [8.521, 8.89, 17.044], [7.686, 6.711, 24.477], [2.445, 10.21, 24.49], [9.162, 10.209, 23.093], [10.504, 8.494, 21.125], [3.114, 10.51, 19.926], [6.437, 3.209, 22.887], [1.271, 3.383, 20.747], [2.37, 5.24, 20.379], [1.927, 4.106, 14.557], [7.685, 3.207, 24.476], [3.593, 8.46, 24.906], [5.024, 4.963, 23.371], [4.15, 4.802, 19.59], [6.79, 6.752, 20.748], [1.19, 3.204, 22.908], [3.908, 3.212, 23.091], [9.567, 8.45, 18.706], [4.42, 1.503, 19.192], [8.096, 6.995, 19.155], [5.023, 8.464, 23.368], [5.025, 1.463, 23.37], [10.462, 3.231, 19.303], [1.149, 8.462, 24.867], [8.832, 4.957, 24.908], [7.835, 4.954, 20.734], [10.278, 8.461, 23.392], [8.012, 2.99, 19.08], [7.638, 8.442, 21.276], [0.344, 1.422, 21.144], [1.149, 1.462, 24.867], [8.835, 1.457, 24.909], [5.018, 6.721, 19.663], [9.163, 6.71, 23.098], [3.592, 4.962, 24.905], [0.223, 10.304, 19.083], [10.487, 6.496, 19.087], [10.37, 9.036, 14.93], [4.077, 8.616, 19.523], [6.208, 1.575, 17.716], [2.13, 7.745, 15.078], [6.746, 9.8, 17.016], [1.727, 4.344, 17.056], [6.639, 1.578, 14.958], [5.554, 10.118, 19.153], [3.773, 1.89, 14.847], [5.877, 8.017, 17.449], [0.127, 0.368, 15.824], [0.715, 2.268, 15.994], [3.944, 9.364, 13.994], [8.826, 1.335, 17.176], [4.859, 2.122, 12.456], [-0.018, 6.398, 15.557], [2.917, 3.216, 16.012], [1.888, -0.027, 15.974], [4.563, 6.891, 14.966], [7.384, 2.952, 16.909], [5.85, 3.839, 16.016], [9.98, 0.965, 13.929], [5.668, 3.511, 11.642], [4.978, 10.361, 16.398], [5.767, 6.056, 16.523], [9.241, 4.164, 17.047], [5.302, 0.391, 14.243], [8.207, 10.097, 19.252], [7.233, 6.349, 15.541]]}, "run_times": ["melt and quench of 2 cells with the learned potential PET-MAD, 64 runs (174 atoms): 2,227 to 6,177 s each on 4 vCPUs (AMD EPYC, Intel Xeon).", "r²SCAN relaxation, 127 runs (174 atoms): 573 to 6,241 s each on 16 vCPUs (AMD EPYC, Intel Xeon).", "HSE06 single point, 4 runs (174 atoms): 844 to 1,177 s each on 16 vCPUs (AMD EPYC)."]}